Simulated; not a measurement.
{"subject": "A step of wet etching: the V–O bond of VO(OH)₂–OVO(OH)₂, attacked in water by HCl, with 3 further water molecules", "context": "The cluster is a free molecule that stands for one site of V₂O₅, with no lattice to hold it. A metal starts with at most four neighbours here, fewer than it has in many solids, and so may react far more easily than its film. Its levels include its uptake of water, which is taken to be fast, so they aren't like for like with a nonmetal's. It can take up only the case's own few waters, which it shares with any second metal, so it may still have too few. The etchant is met in hydrochloric acid and the SC-2 clean. Clusters and etchants are crossed systematically, so this needn't be a workable etch, and one step's rate isn't a film's etch rate.", "cluster_smiles": "[O]=[V]([OH])([OH])[O:2][V:1](=[O])([OH])[OH]", "etchant_smiles": "[ClH:3]", "numbered_atoms": "1 is the centre, 2 leaves it, and 3 or an atom like it attacks. Protons on N, O, S and halogens are free to move, so the names are of the starting forms.", "total_charge": 0, "method": {"search": "A learned potential (OrbMol-v2), with a correction for the solvent that we fitted to DFT, searched at random for the complexes, intermediates and saddles, with protons passing directly or by way of the other molecules. It kept only paths on which the named etchant breaks the named bond, though a water may bind the centre too, and which leave the cluster's other bonds whole. So an attack by another of the molecules, on another bond or on a capping group may be faster. It also left out structures with a further bridge to a metal, which can be much lower. Most of that search ran on a quicker network that we taught to copy the potential, which then refined the lowest. A second search tried more of the waters on each metal, and other ways of sharing them and their protons, at the minima and saddles of the likelier paths, and a third did so again at those that then seemed to decide the barrier. DFT converged those that seemed clearly lower, and ωB97M-V chose among them. B3LYP-D4 binds each of a metal's ligands about 10 kJ/mol more weakly than ωB97M-V. That, and its liking for H₃O⁺, were then allowed for in choosing those forms, the paths and the side wells. All structures are closed shells, so no path by way of radicals, or of the solid's own electrons and holes, was searched.", "structures_and_vibrations": "B3LYP-D4 in PySCF, in a C-PCM continuum of water with SMD's radii (but at least 2 Å for metals), then converged the lowest candidates, followed each saddle downhill to both its ends by relaxations in short steps, and gave the vibrations, by differences of its forces. Its basis is def2-SVP on H to F, and def2-TZVP on heavier atoms without the main groups' f functions, with diffuse functions on N, chalcogens and halogens. Every structure, vibration and energy here is from DFT or beyond. ", "energies": "Final energies are single points by PySCF, in the def2-TZVPD basis with density fitting, in SMD's continuum of water at 25 °C, with SMD18's radii for Br and I and at least 2 Å for each metal. Elements past Kr have def2's scalar-relativistic core potentials, and there is no other relativity, no spin–orbit coupling and no counterpoise correction. The second continuum is C-PCM, with 1.2 times the van der Waals radii (1.32 Å for H, and at least 2.4 Å for metals) and no surface tensions. The values in a vacuum are on the same structures. There most ions with two or more negative charges don't bind their last electrons, which only the basis holds in. CCSD(T) is a composite estimate of its basis limit in a vacuum, with ωB97M-V's solvation energy added: Hartree–Fock in quadruple zeta, MP2's correlation extrapolated from triple and quadruple zeta (both by PySCF), and Psi4's DLPNO-CCSD(T) less its local MP2 in triple zeta, with its normal cut-offs, but for a tight one on pairs and looser ones on triples. The bases are jun-cc-pV(n+d)Z for H, B to F and Al to Cl, cc-pwCVnZ for the d block, and aug-cc-pwCVnZ less its highest diffuse shell for the heavier p block, with core potentials from Cu on. The d block's outer cores and the heavier p block's d shells are correlated, and other cores are frozen. On 14 small reactions of ours, the local approximation was 0.014 eV (0.6% of their mean size) from canonical CCSD(T) on average, and at most 0.04 eV (3%), and bound every complex a little too weakly.", "charges_and_bond_orders": "Charges, Wiberg's bond orders (both in intrinsic atomic orbitals) and frontier levels are ωB97M-V's in SMD. Atoms are numbered by their lines in that point's own structure, and angles are in degrees.", "free_energies": "A free energy adds to each method's energy the zero-point and thermal terms of a rigid rotor and harmonic oscillator, with Grimme's free-rotor entropy for soft modes, at 1 mol/L. Each state is the lowest arrangement that was found for it, with no symmetry number or entropy of conformers, so values are for one bond. Changes of conformer and of hydrogen bonds, the moves of protons away from an intermediate's centre or within the reactants' and products' complexes, and a metal's uptake of water are all taken to be fast.", "barriers_and_rates": "The barrier is the largest rise in free energy along the path, from the separate reactants, their complex, or any intermediate that is reached before that rise's top. B3LYP-D4, with estimated thermal terms, judges which minima off the path are so reached. But where such a minimum seemed deep enough to raise the barrier, and its way in lay within about 30 kJ/mol of that top, ωB97M-V at 25 °C settles it for all methods. Every method's barrier is along the path that is lowest by ωB97M-V, which needn't be its own lowest. Rates are Eyring's, with no tunnelling or recrossing. The continuum is that of pure water at 25 °C at every temperature, which is a rough stand-in for a hot or concentrated bath, and its own entropy is counted in the energy. Bringing molecules together costs a gas's entropy here, so a barrier from the separate reactants probably grows too fast with temperature, by roughly 15 kJ/mol in 100 K, and these rates give no reliable activation energy."}, "known_errors": "These calculations missed their check against measurements, in every method. On 31 measured rates of molecules in water, ωB97M-V's barriers are 13 kJ/mol (17%) off on average, which is over a hundredfold in rate. It orders 49 of 53 clearly different pairs of molecules' rates rightly, but its differences are about as far off as the measured ones are large. Against 19 etch rates of Si, Ge and their compounds, each taken as one site's barrier, it's 27 kJ/mol (30%) off, and orders only 16 of 21 clear pairs rightly, so it doesn't predict selectivities. Its 22 activation energies are 30 kJ/mol (51%) too low on average. No molecule tested an oxidation, fluoride's attack on Si, or any bond of Si or Ge but Si–O, and nothing tested HfO₂, ZrO₂, a low-k film or any III–V compound but AlN. For metals, ωB97M-V's barriers are 15 kJ/mol (29%) too low on average for eight exchanges on dissolved Al and Ga. Against nine etch rates of metals' oxides they are 44 (54%) too low, and order only 8 of 14 clear pairs rightly. In our own tests, three new searches in place of the one, with an earlier and less thorough way of following them up, moved 102 barriers by 4 kJ/mol (6%) on average, 13 of them by over 10, and by at most 26. Converging and vibrating the structures again in a triple-zeta basis on every atom moved 21 smaller cases' barriers by 1.2 kJ/mol (1.4%) on average, and by at most 4. The forces leave out the grid's response. Adding it, on a finer grid, moved 34 structures' free energies by 0.3 kJ/mol on average (0.4% of a typical barrier), and by at most 3.", "separate_reactants": {"about": "The zero of every level is the cluster alone at 1 mol/L, and the etchant together with its waters at 1 mol/L, each in the continuum. That leaves out the coming together of Cl⁻ and H₃O⁺ from a dilute bath, whose free energy is +22 kJ/mol by ωB97M-V at 1 mol/L, from three waters round each. Its metal has taken up no more water there, so the other levels include any that it then binds.", "cluster": {"centre": "V6", "centre's_charge": 1.51, "centre's_neighbours": [{"atoms": "V6–O5", "group": "O(V), which leaves", "length_ang": 1.778, "bond_order": 0.85, "charge": -0.74, "hydrogen_bonds_accepted": 0}, {"atoms": "V6–O7", "group": "O", "length_ang": 1.576, "bond_order": 2.0, "charge": -0.51, "hydrogen_bonds_accepted": 0, "angle_from_the_leaving_atom": 110}, {"atoms": "V6–O8", "group": "OH", "length_ang": 1.769, "bond_order": 0.96, "charge": -0.75, "hydrogen_bonds_accepted": 0, "angle_from_the_leaving_atom": 109}, {"atoms": "V6–O9", "group": "OH", "length_ang": 1.768, "bond_order": 0.96, "charge": -0.75, "hydrogen_bonds_accepted": 0, "angle_from_the_leaving_atom": 109}], "highest_filled_eV": -11.368, "lowest_empty_eV": -0.835}, "etchant_with_its_waters": {"molecules": "Cl⁻ + H₃O⁺ + 2 H₂O", "highest_filled_eV": -9.665}}, "mechanism": "binding first: the metal takes a new group, beside its waters or in place of one, and the bond breaks afterwards", "lowest_path_found": [{"point": "the reactants' complex", "molecules": "V₂H₄O₇ + Cl⁻ + H₃O⁺ + 2 H₂O", "free_energy_at_25_C_kJ_per_mol": {"ωB97M-V": 20.5, "PBE0-D3(BJ)": 8.0, "r²SCAN-D4": 11.4, "LC-ωPBE-D3(BJ)": 19.9, "ωB97M-V in C-PCM": 27.9}, "energy_without_thermal_terms_by_ωB97M-V_kJ_per_mol": -50.3, "centre": "V6", "centre's_charge": 1.51, "centre's_neighbours": [{"atoms": "V6–O5", "group": "O(V), which leaves", "length_ang": 1.751, "bond_order": 0.94, "charge": -0.75, "hydrogen_bonds_accepted": 0}, {"atoms": "V6–O7", "group": "O", "length_ang": 1.575, "bond_order": 2.02, "charge": -0.48, "hydrogen_bonds_accepted": 0, "angle_from_the_leaving_atom": 110}, {"atoms": "V6–O8", "group": "OH", "length_ang": 1.787, "bond_order": 0.88, "charge": -0.73, "hydrogen_bonds_accepted": 1, "angle_from_the_leaving_atom": 109}, {"atoms": "V6–O9", "group": "OH", "length_ang": 1.775, "bond_order": 0.93, "charge": -0.73, "hydrogen_bonds_accepted": 1, "angle_from_the_leaving_atom": 109}]}, {"point": "saddle 1", "what": "Between the two ends of its descents, V6–Cl10 forms.", "unstable_mode_per_cm": "56i", "that_mode_mostly_changes": ["V6–Cl10"], "free_energy_at_25_C_kJ_per_mol": {"ωB97M-V": 47.7, "PBE0-D3(BJ)": 44.6, "r²SCAN-D4": 41.7, "LC-ωPBE-D3(BJ)": 50.3, "ωB97M-V in C-PCM": 52.1}, "energy_without_thermal_terms_by_ωB97M-V_kJ_per_mol": -22.8, "centre": "V6", "centre's_charge": 1.47, "centre's_neighbours": [{"atoms": "V6–O5", "group": "O(V), which leaves", "length_ang": 1.803, "bond_order": 0.78, "charge": -0.73, "hydrogen_bonds_accepted": 0}, {"atoms": "V6–O7", "group": "O", "length_ang": 1.571, "bond_order": 2.07, "charge": -0.44, "hydrogen_bonds_accepted": 0, "angle_from_the_leaving_atom": 112}, {"atoms": "V6–O8", "group": "OH", "length_ang": 1.782, "bond_order": 0.96, "charge": -0.7, "hydrogen_bonds_accepted": 1, "angle_from_the_leaving_atom": 97}, {"atoms": "V6–O9", "group": "OH", "length_ang": 1.83, "bond_order": 0.77, "charge": -0.77, "hydrogen_bonds_accepted": 1, "angle_from_the_leaving_atom": 128}, {"atoms": "V6–Cl10", "group": "Cl", "length_ang": 2.82, "bond_order": 0.22, "charge": -0.69, "hydrogen_bonds_accepted": 2, "angle_from_the_leaving_atom": 80}]}, {"point": "intermediate 1", "what": "an intermediate with the bond whole, and a new group other than water on the metal", "molecules": "V₂H₂O₆Cl⁻ + H₃O⁺ + 3 H₂O", "free_energy_at_25_C_kJ_per_mol": {"ωB97M-V": 6.4, "PBE0-D3(BJ)": -6.0, "r²SCAN-D4": -4.9, "LC-ωPBE-D3(BJ)": 7.9, "ωB97M-V in C-PCM": 8.0}, "energy_without_thermal_terms_by_ωB97M-V_kJ_per_mol": -65.4, "centre": "V6", "centre's_charge": 1.34, "centre's_neighbours": [{"atoms": "V6–O5", "group": "O(V), which leaves", "length_ang": 1.798, "bond_order": 0.78, "charge": -0.77, "hydrogen_bonds_accepted": 0}, {"atoms": "V6–O7", "group": "O", "length_ang": 1.631, "bond_order": 1.65, "charge": -0.65, "hydrogen_bonds_accepted": 1, "angle_from_the_leaving_atom": 109}, {"atoms": "V6–O9", "group": "O", "length_ang": 1.619, "bond_order": 1.73, "charge": -0.63, "hydrogen_bonds_accepted": 1, "angle_from_the_leaving_atom": 109}, {"atoms": "V6–Cl10", "group": "Cl", "length_ang": 2.23, "bond_order": 0.74, "charge": -0.47, "hydrogen_bonds_accepted": 0, "angle_from_the_leaving_atom": 110}]}, {"point": "saddle 2", "what": "Between the two ends of its descents, H22 moves from O12 to O5.", "unstable_mode_per_cm": "676i", "that_mode_mostly_changes": ["O12–H22", "O5–H22"], "free_energy_at_25_C_kJ_per_mol": {"ωB97M-V": 32.0, "PBE0-D3(BJ)": 35.1, "r²SCAN-D4": 37.0, "LC-ωPBE-D3(BJ)": 27.5, "ωB97M-V in C-PCM": 47.8}, "energy_without_thermal_terms_by_ωB97M-V_kJ_per_mol": -32.1, "centre": "V6", "centre's_charge": 1.33, "centre's_neighbours": [{"atoms": "V6–O5", "group": "OH(V), which leaves", "length_ang": 1.827, "bond_order": 0.72, "charge": -0.81, "hydrogen_bonds_accepted": 0}, {"atoms": "V6–O7", "group": "O", "length_ang": 1.609, "bond_order": 1.82, "charge": -0.62, "hydrogen_bonds_accepted": 0, "angle_from_the_leaving_atom": 109}, {"atoms": "V6–O9", "group": "O", "length_ang": 1.624, "bond_order": 1.7, "charge": -0.66, "hydrogen_bonds_accepted": 1, "angle_from_the_leaving_atom": 111}, {"atoms": "V6–Cl10", "group": "Cl", "length_ang": 2.249, "bond_order": 0.68, "charge": -0.49, "hydrogen_bonds_accepted": 0, "angle_from_the_leaving_atom": 108}], "other_changing_bonds": [{"atoms": "O5–H22", "length_ang": 1.185, "bond_order": 0.44}, {"atoms": "O12–H22", "length_ang": 1.234, "bond_order": 0.39}]}, {"point": "intermediate 2", "what": "an intermediate with the bond whole, and a new group other than water on the metal", "molecules": "V₂H₅O₇Cl + 3 H₂O", "free_energy_at_25_C_kJ_per_mol": {"ωB97M-V": 22.2, "PBE0-D3(BJ)": 31.8, "r²SCAN-D4": 37.3, "LC-ωPBE-D3(BJ)": 19.6, "ωB97M-V in C-PCM": 35.1}, "energy_without_thermal_terms_by_ωB97M-V_kJ_per_mol": -48.5, "centre": "V6", "centre's_charge": 1.33, "centre's_neighbours": [{"atoms": "V6–O5", "group": "OH(V), which leaves", "length_ang": 1.846, "bond_order": 0.67, "charge": -0.8, "hydrogen_bonds_accepted": 0}, {"atoms": "V6–O7", "group": "O", "length_ang": 1.622, "bond_order": 1.73, "charge": -0.64, "hydrogen_bonds_accepted": 1, "angle_from_the_leaving_atom": 107}, {"atoms": "V6–O9", "group": "O", "length_ang": 1.604, "bond_order": 1.85, "charge": -0.6, "hydrogen_bonds_accepted": 0, "angle_from_the_leaving_atom": 110}, {"atoms": "V6–Cl10", "group": "Cl", "length_ang": 2.248, "bond_order": 0.68, "charge": -0.48, "hydrogen_bonds_accepted": 1, "angle_from_the_leaving_atom": 110}]}, {"point": "saddle 3", "what": "Between the two ends of its descents, V6–O5 breaks.", "unstable_mode_per_cm": "47i", "that_mode_mostly_changes": ["O5–V6"], "free_energy_at_25_C_kJ_per_mol": {"ωB97M-V": 44.3, "PBE0-D3(BJ)": 49.1, "r²SCAN-D4": 50.9, "LC-ωPBE-D3(BJ)": 44.0, "ωB97M-V in C-PCM": 49.7}, "energy_without_thermal_terms_by_ωB97M-V_kJ_per_mol": -20.2, "centre": "V6", "centre's_charge": 1.33, "centre's_neighbours": [{"atoms": "V6–O5", "group": "OH(V), which leaves", "length_ang": 2.685, "bond_order": 0.07, "charge": -0.77, "hydrogen_bonds_accepted": 0}, {"atoms": "V6–O7", "group": "O", "length_ang": 1.611, "bond_order": 1.8, "charge": -0.6, "hydrogen_bonds_accepted": 1, "angle_from_the_leaving_atom": 83}, {"atoms": "V6–O8", "group": "OH₂", "length_ang": 1.964, "bond_order": 0.44, "charge": -0.7, "hydrogen_bonds_accepted": 0, "angle_from_the_leaving_atom": 68}, {"atoms": "V6–O9", "group": "O", "length_ang": 1.599, "bond_order": 1.92, "charge": -0.55, "hydrogen_bonds_accepted": 0, "angle_from_the_leaving_atom": 165}, {"atoms": "V6–Cl10", "group": "Cl", "length_ang": 2.239, "bond_order": 0.72, "charge": -0.48, "hydrogen_bonds_accepted": 0, "angle_from_the_leaving_atom": 81}]}, {"point": "the products' complex", "molecules": "VH₃O₄ + VHO₃Cl⁻ + H₃O⁺ + 2 H₂O", "free_energy_at_25_C_kJ_per_mol": {"ωB97M-V": 23.2, "PBE0-D3(BJ)": 17.1, "r²SCAN-D4": 19.2, "LC-ωPBE-D3(BJ)": 22.7, "ωB97M-V in C-PCM": 33.1}, "energy_without_thermal_terms_by_ωB97M-V_kJ_per_mol": -41.5, "centre": "V6", "centre's_charge": 1.35, "centre's_neighbours": [{"atoms": "V6–O5", "group": "OH(V), which leaves", "length_ang": 5.104, "bond_order": 0, "charge": -0.76, "hydrogen_bonds_accepted": 0}, {"atoms": "V6–O7", "group": "O", "length_ang": 1.622, "bond_order": 1.7, "charge": -0.64, "hydrogen_bonds_accepted": 1}, {"atoms": "V6–O8", "group": "OH", "length_ang": 1.825, "bond_order": 0.75, "charge": -0.77, "hydrogen_bonds_accepted": 1}, {"atoms": "V6–O9", "group": "O", "length_ang": 1.618, "bond_order": 1.75, "charge": -0.63, "hydrogen_bonds_accepted": 1}, {"atoms": "V6–Cl10", "group": "Cl", "length_ang": 2.236, "bond_order": 0.72, "charge": -0.48, "hydrogen_bonds_accepted": 0}]}], "barrier": {"at_25_C_kJ_per_mol": {"ωB97M-V": 47.7, "PBE0-D3(BJ)": 55.1, "r²SCAN-D4": 55.8, "LC-ωPBE-D3(BJ)": 50.3, "ωB97M-V in C-PCM": 52.1}, "range_over_the_methods_kJ_per_mol": 8.1, "that_range_as_percent_of_ωB97M-V's_barrier": 17, "by_ωB97M-V_it_runs": "from the separate reactants to saddle 1", "its_parts_by_ωB97M-V_kJ_per_mol": {"energy_in_a_vacuum": -90.2, "the_continuum": 67.5, "zero_point_energy": 12.0, "thermal_enthalpy": -1.5, "minus_T_times_entropy": 59.9}, "the_same_rise_by_the_structures'_B3LYP-D4_kJ_per_mol": 42.5}, "rates": [{"celsius": 25, "barrier_by_ωB97M-V_kJ_per_mol": 47.7, "log10_of_the_rate_per_second_with_1_mol_per_L_of_etchant_with_its_parts_together": {"ωB97M-V": 4.4, "PBE0-D3(BJ)": 3.1, "r²SCAN-D4": 3.0, "LC-ωPBE-D3(BJ)": 4.0, "ωB97M-V in C-PCM": 3.7}}, {"celsius": 80, "barrier_by_ωB97M-V_kJ_per_mol": 58.9, "log10_of_the_rate_per_second_with_1_mol_per_L_of_etchant_with_its_parts_together": {"ωB97M-V": 4.2, "PBE0-D3(BJ)": 4.1, "r²SCAN-D4": 3.8, "LC-ωPBE-D3(BJ)": 3.8, "ωB97M-V in C-PCM": 3.5}}], "net_reaction": {"about": "That bond's reaction with the neutral reagent, between separate molecules in the continuum with no explicit water, each at 1 mol/L but for water, which is pure. Against eight measured equilibria, ωB97M-V's net reactions are 28 kJ/mol (109%) too favourable for the four in which HF replaces a borate's OH, and 6 (47%) off on average for the rest.", "smiles": "Cl + [O]=[V]([OH])([OH])[O][V](=[O])([OH])[OH] >> [O]=[V]([OH])([OH])[Cl] + [O]=[V]([OH])([OH])[OH]", "free_energy_at_25_C_kJ_per_mol": {"ωB97M-V": -18.6, "PBE0-D3(BJ)": -19.4, "r²SCAN-D4": -17.3, "LC-ωPBE-D3(BJ)": -15.0, "CCSD(T)": -12.7, "ωB97M-V in C-PCM": -13.0}, "energy_without_thermal_terms_by_ωB97M-V_kJ_per_mol": -17.8}, "other_saddles_or_held_points": {"about": "These are the structures' own B3LYP-D4 energies, with no thermal terms, above the reactants' complex. None is on the paths above.", "list": [{"between": ["the products' complex", "intermediate 1"], "is_a_saddle": true, "energy_kJ_per_mol": 53.3, "changing_bonds_ang": ["O–V 2.53"]}, {"between": ["the reactants' complex", "intermediate 2"], "is_a_saddle": true, "energy_kJ_per_mol": 62.0, "changing_bonds_ang": ["V–Cl 2.93"]}]}, "starts_in_the_search": 10272, "doubts": ["Some of these results are doubtful; see the notes after them."], "series": ["MO(OH)₂–OMO(OH)₂, in which what changes is the element M", "VO(OH)₂–OVO(OH)₂ with each etchant"], "structures_ang": {"the separate cluster": ["O -1.266 1.281 -1.543", "V -0.369 1.630 -0.294", "O 0.998 2.633 -0.795", "O -1.322 2.503 0.913", "O 0.250 0.132 0.435", "V 0.358 -1.636 0.282", "O -0.297 -2.088 -1.078", "O 2.061 -2.111 0.323", "O -0.491 -2.387 1.640", "H 1.143 2.862 -1.730", "H -2.273 2.673 0.785", "H 2.484 -2.547 -0.438", "H -1.276 -2.946 1.501"], "the reactants' complex": ["O 1.627 -1.188 3.655", "V 1.192 -0.943 2.147", "O 2.632 -0.975 1.149", "O 0.085 -2.219 1.685", "O 0.383 0.653 2.001", "V -0.662 1.893 1.340", "O -1.059 2.909 2.476", "O -2.135 1.134 0.669", "O 0.191 2.746 0.037", "Cl 2.378 -1.159 -1.876", "O -0.346 -2.312 -0.954", "O -1.675 -0.175 -1.592", "O 0.320 1.179 -2.278", "H 2.531 -0.999 0.147", "H -0.127 -2.289 0.705", "H -3.026 1.337 1.005", "H 0.349 3.707 0.064", "H 1.058 0.531 -2.168", "H 0.545 -2.072 -1.323", "H -0.583 -3.168 -1.346", "H -1.258 -1.068 -1.345", "H -1.967 0.257 -0.737", "H -0.862 0.414 -1.933", "H 0.408 1.807 -1.527"], "saddle 1": ["O -0.728 -1.726 3.311", "V 0.269 -1.036 2.291", "O 1.480 -0.151 3.228", "O 1.047 -2.263 1.252", "O -0.550 0.128 1.279", "V -0.756 1.658 0.347", "O -0.898 2.907 1.290", "O -2.389 1.306 -0.272", "O -0.045 2.079 -1.285", "Cl 2.012 1.792 0.869", "O 2.170 -0.904 -0.895", "O 0.254 -0.277 -2.424", "O -1.990 -1.194 -1.558", "H 1.933 0.509 2.640", "H 0.850 -3.212 1.338", "H -3.152 1.863 -0.038", "H 0.784 2.587 -1.277", "H -2.612 -1.439 -2.261", "H 1.841 -1.529 -0.210", "H 2.280 -0.060 -0.403", "H 1.034 -0.617 -1.816", "H -0.621 -0.719 -2.115", "H 0.151 0.687 -2.149", "H -2.365 -0.389 -1.143"], "intermediate 1": ["O -0.471 -2.050 1.118", "V -0.527 -0.741 2.270", "O -0.952 -1.368 3.871", "O 0.883 -0.001 2.299", "O -1.759 0.412 1.734", "V -2.064 1.573 0.394", "O -0.741 2.499 0.172", "O -0.297 -0.109 -2.550", "O -2.352 0.742 -0.965", "Cl -3.820 2.854 0.891", "O 1.170 1.706 -1.414", "O 2.551 0.149 0.011", "O 1.079 -1.940 -1.014", "H -0.383 -1.206 4.644", "H 2.129 0.185 0.894", "H 2.218 -0.701 -0.364", "H 1.786 1.111 -0.806", "H -1.143 0.130 -2.098", "H -0.485 -0.139 -3.501", "H 0.655 1.042 -1.987", "H 0.466 2.105 -0.804", "H 0.571 -1.416 -1.679", "H 1.328 -2.772 -1.447", "H 0.158 -2.063 0.329"], "saddle 2": ["O -0.602 -0.546 2.452", "V -0.437 0.505 1.230", "O -2.479 0.303 0.763", "O -0.509 2.010 1.771", "O -0.305 0.159 -0.679", "V -0.366 1.253 -2.141", "O 0.124 0.421 -3.428", "O 2.769 2.069 -0.280", "O 0.591 2.548 -1.925", "Cl -2.493 1.921 -2.435", "O -0.379 -3.152 1.357", "O -0.071 -2.215 -1.074", "O 1.583 0.264 1.152", "H -3.089 0.492 1.497", "H 0.413 -3.596 1.698", "H 3.498 1.720 -0.816", "H -0.184 -2.642 -0.164", "H 2.069 2.318 -0.926", "H -0.797 -2.544 -1.630", "H -0.443 -2.312 1.864", "H -2.788 0.836 0.008", "H -0.205 -1.000 -0.906", "H 2.016 0.237 2.021", "H 2.085 0.949 0.591"], "intermediate 2": ["O -1.461 -0.085 2.489", "V -0.896 0.803 1.275", "O -2.817 1.096 0.498", "O -0.674 2.317 1.753", "O -0.600 0.291 -0.665", "V -0.879 1.216 -2.239", "O -2.286 2.006 -2.080", "O 2.724 0.959 -0.345", "O -0.957 0.192 -3.472", "Cl 0.795 2.679 -2.565", "O 1.144 -2.506 1.650", "O 0.388 -2.040 -0.963", "O 0.995 0.162 1.475", "H -3.419 1.580 1.088", "H 2.002 -2.917 1.842", "H 3.111 0.202 -0.813", "H 0.640 -2.358 -0.065", "H 2.251 1.458 -1.036", "H -0.269 -2.673 -1.292", "H 0.515 -2.914 2.267", "H -2.838 1.558 -0.373", "H -0.208 -0.659 -0.784", "H 1.649 0.455 0.768", "H 1.091 -0.823 1.589"], "saddle 3": ["O 1.050 1.864 -2.757", "V 0.870 0.602 -1.821", "O 2.130 0.677 -0.588", "O 1.009 -0.897 -2.768", "O -0.727 0.659 -1.058", "V -1.502 -1.170 0.749", "O -0.336 -2.049 0.069", "O -0.777 0.447 1.597", "O -1.942 -1.938 2.080", "Cl -3.343 -1.124 -0.525", "O 1.119 0.014 3.222", "O -2.523 2.475 -1.669", "O 2.180 -1.385 1.128", "H 2.196 -0.093 0.051", "H 1.231 -0.873 -3.715", "H -0.052 0.305 2.326", "H -3.343 2.054 -1.975", "H -0.403 1.033 0.910", "H 0.860 -0.541 3.975", "H 1.633 -0.575 2.619", "H -2.240 3.034 -2.410", "H -1.411 1.356 -1.310", "H 1.395 -1.867 0.788", "H 2.924 -2.006 1.082"], "the products' complex": ["O 0.280 1.785 -0.349", "V -0.691 1.514 -1.572", "O -1.078 3.041 -2.404", "O 0.075 0.423 -2.722", "O -2.183 0.780 -0.997", "V 2.176 -1.859 -0.708", "O 2.347 -0.828 -1.949", "O 0.409 -2.026 -0.283", "O 2.951 -1.289 0.592", "Cl 3.031 -3.847 -1.272", "O 1.534 0.719 1.955", "O -2.602 0.215 1.618", "O -0.313 -1.017 1.977", "H -0.705 3.886 -2.098", "H 0.940 -0.015 -2.504", "H -0.241 -1.854 -0.987", "H -2.719 0.996 2.186", "H -0.100 -1.470 1.088", "H 2.214 0.143 1.541", "H 1.213 1.273 1.214", "H -3.390 -0.335 1.768", "H -2.353 0.599 -0.033", "H -1.208 -0.560 1.878", "H 0.413 -0.275 2.061"]}, "notes_on_the_results": {"doubts": ["For the separate cluster: CCSD's T1 diagnostic is large, at 0.034, so CCSD(T) is less sure than usual."]}, "run_times": ["search by a learned potential (OrbMol-v2) plus a model of solvation (24 atoms): 528 s on 32 vCPUs (AMD EPYC).", "convergence of saddles, with the descents to their ends, by B3LYP-D4 in C-PCM water, in PySCF, 17 runs (24 atoms): 240 to 2,331 s each on 16 vCPUs (AMD EPYC, Intel Xeon).", "relaxation of the lowest candidates by B3LYP-D4 in C-PCM water, in PySCF, 13 runs (24 atoms): 127 to 1,805 s each on 16 vCPUs (AMD EPYC, Intel Xeon).", "search by a learned potential (OrbMol-v2) plus a model of solvation, 6 runs (11 to 24 atoms): 111 to 2,064 s each on 16 vCPUs (AMD EPYC, Intel Xeon).", "vibrations by B3LYP-D4 in C-PCM water, in PySCF, 8 runs (24 atoms): 562 to 1,122 s each on 32 vCPUs (AMD EPYC, Intel Xeon).", "def2-TZVPD single points in PySCF, in four functionals in SMD water, and in ωB97M-V also in C-PCM and a vacuum, 17 runs (24 atoms): 861 to 1,379 s each on 8 vCPUs (AMD EPYC, Intel Xeon).", "relaxation of the lowest candidates by B3LYP-D4 in C-PCM water, in PySCF (13 atoms): 726 s on 8 vCPUs (AMD EPYC).", "vibrations by B3LYP-D4 in C-PCM water, in PySCF (13 atoms): 172 s on 16 vCPUs (AMD EPYC).", "relaxation of the lowest candidates by B3LYP-D4 in C-PCM water, in PySCF, 4 runs (2 to 11 atoms): 16 to 324 s each on 4 vCPUs (AMD EPYC).", "vibrations by B3LYP-D4 in C-PCM water, in PySCF, 4 runs (2 to 11 atoms): 7 to 170 s each on 4 vCPUs (AMD EPYC).", "search by a learned potential (OrbMol-v2) plus a model of solvation, 3 runs (2 to 8 atoms): 9 to 124 s each on 4 vCPUs (AMD EPYC).", "def2-TZVPD single points in PySCF, in four functionals in SMD water, and in ωB97M-V also in C-PCM and a vacuum, 5 runs (2 to 13 atoms): 9 to 550 s each on 4 vCPUs (AMD EPYC)."]}